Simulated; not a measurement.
{"formula": "RbAl(SO4)2", "space_group": "P-3m1", "property": "Seebeck coefficient against doping and temperature", "of": {"carriers": "electrons"}, "method": {"name": "Boltzmann equation at a constant relaxation time, on HSE06's bands with spin–orbit coupling, as our own script fitted them to its levels and r²SCAN's", "program": "The DFT code and BoltzTraP2 26.3.1", "known_error": "In our only tests with gaps over 1 eV in r²SCAN, on three oxides and TiCoSb, whose gaps reach 2.2 eV, it fell short of all 14 measured coefficients, typically by a third."}, "notes": ["BoltzTraP2 interpolated the bands from 178 k-points that symmetry leaves distinct, and misses further points near the edges by about 1 meV.", "Each mass is that of one parabolic band with as many electrons and the same conductivity or Seebeck coefficient.", "The values without an axis are for grains of all orientations side by side.", "While one sign of carrier conducts, the coefficient depends on how the relaxation time changes with energy, and not on its length. The second set of values has scattering in proportion to the density of states, which in doped crystals missed measurements by more, nearly always falling short, and sometimes had the wrong sign.", "The highest power factor is sought among the dopings of 10¹⁷ to 10²¹ per cm³ that give the coefficient the carriers' own sign, and leave the Fermi level within 0.5 eV of the gap.", "Doping only moves the Fermi level in the static crystal's bands, which is crude at 10²¹ per cm³. Phonon drag and polarons are left out, and whether the crystal can be so doped or so heated isn't calculated.", "The remaining notes are on the crystal's structure and ground state.", "The gap in r²SCAN is typically 20 to 30% too narrow, by our tests."], "caution": "Some of these results are doubtful; see the notes after them.", "structure": {"cell": {"a": 4.993, "c": 7.994}, "sites": [["Rb", "1a", 0, 0, 0], ["Al", "1b", 0, 0, 0.5], ["S", "2d", "1/3", "2/3", 0.297], ["O", "2d", "1/3", "2/3", 0.1159], ["O", "6i", 0.1727, 0.8273, 0.359]], "relaxed_in": "r²SCAN", "starting_structure": "a calculated one from the Materials Cloud three-dimensional crystals database, as copied in the data set Massive Atomic Diversity"}, "values": {"net_doping_per_cm3": [1e+18, 1e+19, 1e+20, 1e+21], "seebeck_coefficient_microvolt_per_K": {"300 K": [-408, -217, -71, null], "600 K": [-499, -303, -128, null], "900 K": [-552, -355, -170, null]}, "seebeck_coefficient_with_scattering_by_density_of_states_microvolt_per_K": {"300 K": [-360, -175, -47, null], "600 K": [-451, -257, -92, null], "900 K": [-503, -307, -129, null]}, "seebeck_coefficient_by_axis_microvolt_per_K": {"a": {"300 K": [-409, -217, -71, null], "600 K": [-499, -303, -128, null], "900 K": [-552, -355, -170, null]}, "c": {"300 K": [-408, -217, -71, null], "600 K": [-499, -303, -128, null], "900 K": [-552, -355, -170, null]}}, "conductivity_over_relaxation_time_1e18_per_ohm_m_s": {"300 K": [0.054, 0.54, 5.2, null], "600 K": [0.053, 0.52, 5.1, null], "900 K": [0.052, 0.51, 5.1, null]}, "conductivity_over_relaxation_time_by_axis_1e18_per_ohm_m_s": {"a": {"300 K": [0.055, 0.54, 5.3, null], "600 K": [0.053, 0.53, 5.2, null], "900 K": [0.052, 0.52, 5.1, null]}, "c": {"300 K": [0.052, 0.52, 5.0, null], "600 K": [0.051, 0.51, 5.0, null], "900 K": [0.05, 0.5, 4.9, null]}}, "fermi_level_above_the_conduction_band_bottom_eV": {"300 K": [-0.06, 0.01, 0.15, null], "600 K": [-0.17, -0.04, 0.13, null], "900 K": [-0.3, -0.12, 0.1, null]}, "conductivity_mass_in_electron_masses": {"300 K": [0.52, 0.53, 0.54, null], "600 K": [0.54, 0.54, 0.55, null], "900 K": [0.55, 0.55, 0.56, null]}, "seebeck_mass_in_electron_masses": {"300 K": [0.52, 0.52, 0.53, null], "600 K": [0.52, 0.52, 0.53, null], "900 K": [0.53, 0.53, 0.53, null]}, "highest_power_factor_over_relaxation_time_1e10_W_per_m_K2_s": {"300 K": 3.0, "600 K": 8.4, "900 K": 15}, "doping_at_that_power_factor_per_cm3": {"300 K": 3e+19, "600 K": 1e+20, "900 K": 2e+20}, "seebeck_coefficient_at_that_power_factor_microvolt_per_K": {"300 K": -129, "600 K": -130, "900 K": -136}, "gap_of_these_bands_eV": 7.67}, "ground_state": {"method": "r²SCAN", "program": "dft", "energy_above_hull_meV_per_atom": 35, "magnetic_order": "none"}, "notes_on_the_results": {"notes": ["The bands are r²SCAN's, corrected by a fit to HSE06's own levels at 45 k-points. Near the edges the fit misses a point that is left out of it by about 1 meV, on average.", "The bands have a gap of 7.67 eV, against a gap of 6.48 eV in r²SCAN with spin–orbit coupling.", "Within 0.3 eV of their bottom, the conduction bands have minima at Γ (one valley).", "A null Seebeck coefficient at one doping is where the Fermi level would lie over 0.5 eV beyond the gap, which wasn't calculated.", "The remaining notes are on the crystal's structure and ground state.", "The crystal lies 35 meV per atom above another structure of this formula, one from OQMD in space group P-3."]}, "run_times": {"this_property": ["r²SCAN+SOC single point with band energies, 5 runs (12 atoms, 75 k-points): from 5 s (bands at 38 k-points) to 27 s (bands at 152 k-points) on 16 vCPUs, summing to 57 s.", "Gaussian-process model of a hybrid's correction to the bands, 3 runs: 1 s each on 4 vCPUs (AMD EPYC), summing to 3 s.", "HSE06+SOC single point with band energies, 2 runs (12 atoms, 36 k-points, light settings): 49 s (bands at 21 k-points) and 2.0 min (bands at 17 k-points) on 16 vCPUs.", "BoltzTraP2, band interpolation and Boltzmann transport (12 atoms, 8 bands, 178 irreducible k-points): 6 s on 4 vCPUs (AMD EPYC).", "BoltzTraP2, band interpolation and search for valleys (12 atoms, 8 bands, 178 irreducible k-points): 3 s on 4 vCPUs (AMD EPYC).", "Together these used 61 vCPU-minutes."]}}